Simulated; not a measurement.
{"formula": "Li3Zn2SbO6", "space_group": "C2/m", "property": "infrared spectrum", "method": {"name": "r²SCAN, from the harmonic vibrations at Γ and the Born charges", "program": "dft", "known_error": "In our tests of r²SCAN on 200 measured infrared and Raman lines of 41 crystals, half of the frequencies were within 1.6% and nine in ten within 7%, soft ones worst, but no intensity was compared with a measurement."}, "notes": ["By symmetry, the optical modes are 7Ag + 8Bg, seen in Raman spectra alone; and 7Au + 11Bu, seen in infrared spectra alone.", "Only a few kinds of bond are examined in naming a mode's motion, so it may also stretch others.", "The lines are at their harmonic, transverse frequencies. Stability away from Γ wasn't calculated. Intensities are areas, averaged over directions and for a mole of the formula as it's written. A relative one has the largest as 100, and is null where symmetry forbids the line. Brackets give the direction of the field that is absorbed. Only the main shares of the kinetic energy are given.", "The values leave out spin–orbit coupling.", "The remaining notes are on the crystal's structure and ground state.", "The gap in r²SCAN is typically 20 to 30% too narrow, by our tests."], "caution": "Some of these results are doubtful; see the notes after them.", "structure": {"cell": {"a": 5.246, "b": 9.035, "c": 5.181, "beta": 110.21}, "sites": [["Li", "2a", 0, 0, 0], ["Li", "4g", 0, 0.329, 0], ["Zn", "4h", 0, 0.1664, 0.5], ["Sb", "2d", 0, 0.5, 0.5], ["O", "4i", 0.263, 0, 0.7284], ["O", "8j", 0.235, 0.3425, 0.7356]], "relaxed_in": "r²SCAN", "starting_structure": "a calculated one from the Materials Project"}, "values": {"infrared_active_lines": 18, "strongest_line_cm-1": 324, "its_intensity_km_per_mol": 1485, "total_intensity_km_per_mol": 7254, "highest_polar_longitudinal_frequency_cm-1": 682, "lines": [{"frequency_cm-1": 99, "symmetry": "Bu (⊥ b)", "relative_intensity": 12, "raman_active": false, "kinetic_energy": "Zn 37%, Sb 29%, Li 28%"}, {"frequency_cm-1": 109, "symmetry": "Bg", "relative_intensity": null, "raman_active": true, "kinetic_energy": "Zn 94%"}, {"frequency_cm-1": 153, "symmetry": "Bu (⊥ b)", "relative_intensity": 22, "raman_active": false, "kinetic_energy": "Li 77%"}, {"frequency_cm-1": 184, "symmetry": "Au (∥ b)", "relative_intensity": 25, "raman_active": false, "kinetic_energy": "Li 92%"}, {"frequency_cm-1": 202, "symmetry": "Bg", "relative_intensity": null, "raman_active": true, "kinetic_energy": "Zn 88%"}, {"frequency_cm-1": 213, "symmetry": "Ag", "relative_intensity": null, "raman_active": true, "kinetic_energy": "Zn 84%"}, {"frequency_cm-1": 217, "symmetry": "Bu (⊥ b)", "relative_intensity": 22, "raman_active": false, "kinetic_energy": "Zn 61%, Sb 19%, O 16%", "motion": "stretches Zn–O"}, {"frequency_cm-1": 233, "symmetry": "Au (∥ b)", "relative_intensity": 26, "raman_active": false, "kinetic_energy": "Zn 57%, Sb 26%", "motion": "stretches Zn–O"}, {"frequency_cm-1": 239, "symmetry": "Bg", "relative_intensity": null, "raman_active": true, "kinetic_energy": "O 80%, Li 19%", "motion": "stretches Zn–O"}, {"frequency_cm-1": 250, "symmetry": "Ag", "relative_intensity": null, "raman_active": true, "kinetic_energy": "O 62%, Li 33%", "motion": "stretches Zn–O"}, {"frequency_cm-1": 266, "symmetry": "Bu (⊥ b)", "relative_intensity": 8, "raman_active": false, "kinetic_energy": "Li 66%, O 22%"}, {"frequency_cm-1": 297, "symmetry": "Ag", "relative_intensity": null, "raman_active": true, "kinetic_energy": "Li 59%, O 32%"}, {"frequency_cm-1": 301, "symmetry": "Bg", "relative_intensity": null, "raman_active": true, "kinetic_energy": "Li 44%, O 43%"}, {"frequency_cm-1": 302, "symmetry": "Bu (⊥ b)", "relative_intensity": 28, "raman_active": false, "kinetic_energy": "O 71%, Li 18%", "motion": "stretches Zn–O"}, {"frequency_cm-1": 303, "symmetry": "Au (∥ b)", "relative_intensity": 2, "raman_active": false, "kinetic_energy": "Li 61%, O 37%"}, {"frequency_cm-1": 313, "symmetry": "Au (∥ b)", "relative_intensity": 78, "raman_active": false, "kinetic_energy": "O 77%", "motion": "stretches Zn–O"}, {"frequency_cm-1": 324, "symmetry": "Bu (⊥ b)", "relative_intensity": 100, "raman_active": false, "kinetic_energy": "O 53%, Li 36%"}, {"frequency_cm-1": 331, "symmetry": "Bg", "relative_intensity": null, "raman_active": true, "kinetic_energy": "O 75%, Li 24%", "motion": "stretches Zn–O"}, {"frequency_cm-1": 337, "symmetry": "Bu (⊥ b)", "relative_intensity": 82, "raman_active": false, "kinetic_energy": "O 56%, Li 34%"}, {"frequency_cm-1": 367, "symmetry": "Bg", "relative_intensity": null, "raman_active": true, "kinetic_energy": "Li 86%"}, {"frequency_cm-1": 388, "symmetry": "Au (∥ b)", "relative_intensity": 20, "raman_active": false, "kinetic_energy": "O 58%, Li 26%, Sb 16%"}, {"frequency_cm-1": 406, "symmetry": "Bu (⊥ b)", "relative_intensity": 2, "raman_active": false, "kinetic_energy": "Li 63%, O 22%"}, {"frequency_cm-1": 442, "symmetry": "Bg", "relative_intensity": null, "raman_active": true, "kinetic_energy": "O 91%", "motion": "stretches Zn–O"}, {"frequency_cm-1": 448, "symmetry": "Au (∥ b)", "relative_intensity": 0, "raman_active": false, "kinetic_energy": "O 95%", "motion": "stretches Zn–O"}, {"frequency_cm-1": 453, "symmetry": "Ag", "relative_intensity": null, "raman_active": true, "kinetic_energy": "O 97%", "motion": "stretches Zn–O"}, {"frequency_cm-1": 485, "symmetry": "Bu (⊥ b)", "relative_intensity": 6, "raman_active": false, "kinetic_energy": "Li 52%, O 38%"}, {"frequency_cm-1": 505, "symmetry": "Ag", "relative_intensity": null, "raman_active": true, "kinetic_energy": "O 100%", "motion": "stretches Zn–O"}, {"frequency_cm-1": 525, "symmetry": "Bg", "relative_intensity": null, "raman_active": true, "kinetic_energy": "O 93%", "motion": "stretches Sb–O"}, {"frequency_cm-1": 533, "symmetry": "Ag", "relative_intensity": null, "raman_active": true, "kinetic_energy": "O 96%", "motion": "stretches Sb–O"}, {"frequency_cm-1": 570, "symmetry": "Bu (⊥ b)", "relative_intensity": 16, "raman_active": false, "kinetic_energy": "O 78%", "motion": "stretches Sb–O"}, {"frequency_cm-1": 581, "symmetry": "Au (∥ b)", "relative_intensity": 21, "raman_active": false, "kinetic_energy": "O 91%", "motion": "stretches Sb–O"}, {"frequency_cm-1": 593, "symmetry": "Bu (⊥ b)", "relative_intensity": 18, "raman_active": false, "kinetic_energy": "O 86%", "motion": "stretches Sb–O"}, {"frequency_cm-1": 635, "symmetry": "Ag", "relative_intensity": null, "raman_active": true, "kinetic_energy": "O 100%", "motion": "stretches Sb–O"}]}, "ground_state": {"method": "r²SCAN", "program": "dft", "energy_above_hull_meV_per_atom": 13, "magnetic_order": "none"}, "notes_on_the_results": {"notes": ["The second strongest line, at 337 cm⁻¹, is 82% as strong as the strongest, so a small error could make them change places.", "The Born charges, as means over directions and each element's atoms, are 1.20 for Li, 2.14 for Zn, 4.18 for Sb and −2.01 for O. A line's dipole needn't follow from the mean Born charges, since their principal values run from 0.94 to 1.45 for Li, from 1.43 to 2.50 for Zn, from 3.20 to 4.67 for Sb and from −2.39 to −1.67 for O."]}, "run_times": {"this_property": ["r²SCAN DFPT Γ-point phonons, permittivity and Born charges with their ground state (12 atoms, 100 k-points, further k-points of its own for the field's response): 21 s on 16 vCPUs (AMD EPYC)."]}}